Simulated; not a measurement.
{"material": "amorphous Ti₀.₆Ga₀.₄O₁.₈ on InSb", "family": "amorphous insulators on silicon, germanium and other cubic channels", "design": {"channel": "InSb", "host": "Ti", "guest": "Ga", "share": 0.4, "nitrogen": 0}, "what": "one cell of amorphous Ti₀.₆Ga₀.₄O₁.₈", "formula": "Ga16Ti24O72", "method": "Quenched from the melt with the learned potential PET-MAD, which also gave the vibrations, and relaxed with its cell in r²SCAN (our DFT code). The gap with vibrations is from one snapshot, so its difference from the gap at rest is noisy. A gap is at Γ. It passes over one filled level for every 20 anions, and up to as many empty ones that are spread over fewer than ten atoms. The optical permittivity is from r²SCAN in VASP.", "check_against_measurements": {"summary": "This method failed its check, against internal photoemission from one group on 12 channels and photoemission from seven groups on silicon. Between channels, a change in the insulator's conduction edge over the channel's valence edge was 0.68 eV off (root mean square), where 0.5 was allowed and predicting no change gives 0.70. A change of insulator was 0.69 eV off for electrons, against 0.64, and 0.87 for holes, against 0.92. Without silica, both were about twice as far off as predicting no change. Against internal photoemission, the conduction edges of insulators other than silica lay 0.5 eV too low on silicon, on average, and 0.5 eV too high on germanium. Barriers for holes were 0.7 eV too high on average, and Al₂O₃'s and HfO₂'s on silicon 0.9 to 2.3 eV too high. Nine of the alloy channels weren't compared, SiGe among them. The channel's gap, which the barrier for electrons subtracts, is unchecked, as are the density, the permittivity and the bonds.", "properties": {}}, "caveats": ["By our own rule, a cell is partly crystallised if its cations' strongest Bragg peak is over half a perfect crystal's. Glassy ones have 0.15 to 0.4 of it, and some lie between.", "The hybrid's gaps of these glasses can miss those of real films by about 2 eV either way. Silica's is 9.9 eV against a measured 8.9 (Afanas'ev and Stesmans, 2000)."], "quench_ps": 15.3, "partly_crystallised": false, "density_g_cm3": 3.869, "optical_permittivity_zz": 4.144, "gap_ev": {"r2scan": 3.532, "hse06": 4.767, "dielectric_dependent_pbe0": 5.45, "dielectric_dependent_pbe0_with_vibrations": 5.133}, "cations": {"Ga": {"anions_around": 4.562, "median_bond_angstrom": 1.875}, "Ti": {"anions_around": 5.208, "median_bond_angstrom": 1.933}}, "largest_force_left_ev_angstrom": 0.04, "structure_from_learned_potential": {"lattice_angstrom": [[11.337, 0.0, 0.0], [0.0, 11.337, 0.0], [0.0, 0.0, 11.337]], "sites_fractional": [["Ga", 0.3433, 0.7528, 0.4622], ["O", 0.2756, 0.4125, 0.0097], ["Ti", 0.0781, 0.0173, 0.9153], ["O", 0.7911, 0.4654, 0.2064], ["Ti", 0.4776, 0.9364, 0.648], ["Ga", 0.8773, 0.6139, 0.6914], ["Ga", 0.3812, 0.8753, 0.2123], ["O", 0.0012, 0.897, 0.3042], ["O", 0.4519, 0.049, 0.9736], ["O", 0.5713, 0.0668, 0.7044], ["O", 0.3554, 0.6047, 0.1609], ["Ti", 0.5486, 0.5605, 0.5523], ["Ti", 0.7396, 0.8068, 0.5413], ["O", 0.1961, 0.7475, 0.3922], ["O", 0.142, 0.6547, 0.9848], ["O", 0.5578, 0.2576, 0.8654], ["O", 0.2271, 0.9818, 0.9891], ["Ti", 0.8694, 0.4332, 0.9112], ["O", 0.5067, 0.8342, 0.7708], ["Ga", 0.9702, 0.2247, 0.0372], ["O", 0.0826, 0.0282, 0.7575], ["O", 0.8196, 0.288, 0.9862], ["Ga", 0.2211, 0.5466, 0.0851], ["Ti", 0.4524, 0.5393, 0.2912], ["O", 0.5674, 0.883, 0.5282], ["O", 0.2438, 0.8394, 0.807], ["O", 0.1363, 0.1778, 0.9578], ["O", 0.7055, 0.4701, 0.9346], ["O", 0.4792, 0.2587, 0.607], ["O", 0.5535, 0.3418, 0.0891], ["Ti", 0.6714, 0.8018, 0.8287], ["Ti", 0.9449, 0.5645, 0.1797], ["O", 0.4085, 0.603, 0.4475], ["O", 0.3543, 0.0508, 0.7179], ["O", 0.7252, 0.2302, 0.6172], ["Ti", 0.1474, 0.8407, 0.2781], ["Ga", 0.6658, 0.461, 0.0954], ["O", 0.649, 0.6714, 0.5284], ["Ti", 0.0083, 0.1028, 0.588], ["O", 0.4872, 0.8217, 0.0931], ["O", 0.047, 0.401, 0.3854], ["O", 0.3404, 0.8294, 0.6071], ["Ti", 0.1226, 0.554, 0.7267], ["Ga", 0.2246, 0.9532, 0.6905], ["O", 0.8409, 0.8105, 0.9201], ["O", 0.3846, 0.404, 0.2836], ["Ga", 0.737, 0.435, 0.3597], ["Ti", 0.481, 0.6705, 0.0398], ["Ti", 0.6086, 0.2184, 0.4789], ["Ti", 0.3073, 0.125, 0.9919], ["O", 0.0147, 0.2349, 0.1884], ["Ga", 0.8062, 0.9595, 0.0086], ["O", 0.1595, 0.0142, 0.5517], ["O", 0.768, 0.8427, 0.3887], ["Ti", 0.9637, 0.7153, 0.9593], ["Ti", 0.0743, 0.2566, 0.3324], ["Ga", 0.8446, 0.3409, 0.618], ["O", 0.795, 0.8986, 0.1582], ["Ti", 0.6059, 0.5397, 0.8015], ["O", 0.0902, 0.5133, 0.1755], ["O", 0.4859, 0.6162, 0.7021], ["O", 0.9391, 0.0608, 0.9952], ["O", 0.6521, 0.0661, 0.4685], ["O", 0.1644, 0.4087, 0.7655], ["O", 0.239, 0.2071, 0.3575], ["O", 0.3398, 0.2408, 0.8725], ["O", 0.9928, 0.6378, 0.8107], ["O", 0.4006, 0.0222, 0.4913], ["O", 0.0165, 0.3653, 0.9548], ["O", 0.3446, 0.2025, 0.1213], ["O", 0.5922, 0.6807, 0.9259], ["O", 0.723, 0.8892, 0.6978], ["O", 0.4413, 0.8269, 0.3532], ["O", 0.8312, 0.4541, 0.4953], ["Ti", 0.7414, 0.071, 0.6784], ["O", 0.2492, 0.6298, 0.6958], ["O", 0.8744, 0.0216, 0.5949], ["Ti", 0.524, 0.9915, 0.3946], ["Ti", 0.4584, 0.1842, 0.7391], ["O", 0.2422, 0.8105, 0.1405], ["O", 0.7763, 0.1047, 0.825], ["O", 0.0233, 0.5548, 0.5974], ["O", 0.4973, 0.0004, 0.2217], ["O", 0.6278, 0.4617, 0.6618], ["O", 0.8609, 0.4471, 0.7469], ["O", 0.5708, 0.579, 0.1596], ["O", 0.2462, 0.9681, 0.2968], ["O", 0.9726, 0.2453, 0.6437], ["O", 0.7319, 0.6527, 0.7667], ["O", 0.7094, 0.2805, 0.3794], ["Ga", 0.3686, 0.7241, 0.7583], ["Ti", 0.4453, 0.3513, 0.9725], ["O", 0.9585, 0.7246, 0.1374], ["O", 0.8691, 0.7286, 0.5801], ["O", 0.5868, 0.4899, 0.3918], ["O", 0.3566, 0.7001, 0.9317], ["Ga", 0.1743, 0.3347, 0.9045], ["O", 0.0581, 0.8552, 0.949], ["Ga", 0.254, 0.0618, 0.4312], ["Ga", 0.9735, 0.5288, 0.4489], ["Ti", 0.2222, 0.7992, 0.9673], ["Ga", 0.693, 0.1983, 0.9333], ["O", 0.898, 0.5613, 0.0115], ["O", 0.9199, 0.6295, 0.3322], ["O", 0.0156, 0.1488, 0.431], ["O", 0.493, 0.177, 0.3633], ["Ga", 0.3788, 0.2443, 0.2746], ["O", 0.4784, 0.4873, 0.9077], ["O", 0.6862, 0.0934, 0.0583], ["Ti", 0.8695, 0.8168, 0.2672], ["Ti", 0.5606, 0.9877, 0.0655], ["O", 0.6543, 0.911, 0.9483]]}, "structure_after_r2scan": {"lattice_angstrom": [[11.463, 0.187, -0.043], [0.187, 11.685, 0.011], [-0.043, 0.011, 10.949]], "sites_fractional": [["Ga", 0.3495, 0.7548, 0.4625], ["O", 0.2726, 0.412, 0.0116], ["Ti", 0.0837, 0.0187, 0.9235], ["O", 0.7878, 0.4609, 0.2026], ["Ti", 0.4807, 0.9378, 0.6558], ["Ga", 0.8777, 0.6146, 0.6874], ["Ga", 0.3803, 0.8821, 0.2118], ["O", 0.0024, 0.8963, 0.3001], ["O", 0.4507, 0.0485, 0.9629], ["O", 0.5694, 0.0626, 0.7121], ["O", 0.3518, 0.6, 0.1591], ["Ti", 0.5531, 0.563, 0.5456], ["Ti", 0.7345, 0.8012, 0.5303], ["O", 0.1992, 0.7578, 0.4025], ["O", 0.1407, 0.6584, 0.9837], ["O", 0.554, 0.2558, 0.8657], ["O", 0.2302, 0.9835, 0.9982], ["Ti", 0.8668, 0.4336, 0.9128], ["O", 0.5083, 0.8314, 0.7749], ["Ga", 0.9651, 0.2235, 0.0348], ["O", 0.0858, 0.0277, 0.7594], ["O", 0.8159, 0.2846, 0.9799], ["Ga", 0.2169, 0.546, 0.0851], ["Ti", 0.4482, 0.5324, 0.2884], ["O", 0.5695, 0.884, 0.5279], ["O", 0.2414, 0.8414, 0.8093], ["O", 0.1416, 0.1773, 0.9535], ["O", 0.7024, 0.4681, 0.934], ["O", 0.4801, 0.2532, 0.6086], ["O", 0.5455, 0.3491, 0.0933], ["Ti", 0.6729, 0.7965, 0.8277], ["Ti", 0.9372, 0.5643, 0.1797], ["O", 0.4116, 0.607, 0.4426], ["O", 0.3545, 0.0476, 0.7222], ["O", 0.7273, 0.2236, 0.6348], ["Ti", 0.1515, 0.8497, 0.2848], ["Ga", 0.658, 0.4599, 0.0963], ["O", 0.6495, 0.6704, 0.516], ["Ti", 0.0112, 0.1022, 0.5959], ["O", 0.4814, 0.8237, 0.0908], ["O", 0.0668, 0.389, 0.3949], ["O", 0.3462, 0.8327, 0.61], ["Ti", 0.1256, 0.5652, 0.7288], ["Ga", 0.2281, 0.9537, 0.6914], ["O", 0.8436, 0.8191, 0.9082], ["O", 0.38, 0.4021, 0.2917], ["Ga", 0.7379, 0.4267, 0.3607], ["Ti", 0.4776, 0.6758, 0.0422], ["Ti", 0.6084, 0.2155, 0.4848], ["Ti", 0.3089, 0.1245, 0.9903], ["O", 0.017, 0.2342, 0.1887], ["Ga", 0.8044, 0.9748, 0.9788], ["O", 0.1634, 0.0154, 0.5498], ["O", 0.7583, 0.8435, 0.3725], ["Ti", 0.9628, 0.7226, 0.9557], ["Ti", 0.0825, 0.2502, 0.3346], ["Ga", 0.8423, 0.3326, 0.6258], ["O", 0.8059, 0.9259, 0.1411], ["Ti", 0.6032, 0.543, 0.8027], ["O", 0.0845, 0.518, 0.1735], ["O", 0.488, 0.6218, 0.6973], ["O", 0.9449, 0.0665, 0.996], ["O", 0.6557, 0.0651, 0.4841], ["O", 0.1635, 0.4236, 0.7736], ["O", 0.2458, 0.2041, 0.3592], ["O", 0.3377, 0.244, 0.8699], ["O", 0.993, 0.6522, 0.8038], ["O", 0.4064, 0.0246, 0.4932], ["O", 0.0118, 0.3589, 0.9565], ["O", 0.3492, 0.2029, 0.1202], ["O", 0.5907, 0.6778, 0.9271], ["O", 0.7217, 0.8857, 0.6935], ["O", 0.4427, 0.8316, 0.3555], ["O", 0.8383, 0.4379, 0.4956], ["Ti", 0.7401, 0.0613, 0.6732], ["O", 0.2502, 0.6357, 0.691], ["O", 0.8786, 0.0244, 0.5998], ["Ti", 0.5296, 0.9905, 0.3978], ["Ti", 0.4562, 0.1793, 0.7437], ["O", 0.243, 0.8075, 0.1467], ["O", 0.7707, 0.0815, 0.8381], ["O", 0.0226, 0.5563, 0.5984], ["O", 0.4978, 0.999, 0.2223], ["O", 0.6301, 0.4651, 0.6596], ["O", 0.8645, 0.4496, 0.7463], ["O", 0.5651, 0.5783, 0.1607], ["O", 0.2488, 0.9731, 0.2929], ["O", 0.972, 0.2391, 0.6568], ["O", 0.7326, 0.6517, 0.7653], ["O", 0.7091, 0.278, 0.3871], ["Ga", 0.368, 0.726, 0.7554], ["Ti", 0.4403, 0.3547, 0.9693], ["O", 0.9333, 0.7229, 0.1369], ["O", 0.865, 0.7285, 0.5735], ["O", 0.587, 0.4834, 0.3899], ["O", 0.3541, 0.6978, 0.9306], ["Ga", 0.1702, 0.3335, 0.9069], ["O", 0.0583, 0.8582, 0.9592], ["Ga", 0.2605, 0.0626, 0.4317], ["Ga", 0.9797, 0.5073, 0.4504], ["Ti", 0.2186, 0.7985, 0.9713], ["Ga", 0.691, 0.1999, 0.9313], ["O", 0.8992, 0.5642, 0.999], ["O", 0.9181, 0.6063, 0.3377], ["O", 0.0196, 0.1488, 0.435], ["O", 0.5003, 0.1761, 0.3628], ["Ga", 0.3827, 0.2473, 0.2777], ["O", 0.4765, 0.484, 0.8991], ["O", 0.6722, 0.0978, 0.0567], ["Ti", 0.8667, 0.836, 0.2501], ["Ti", 0.561, 0.9898, 0.0609], ["O", 0.653, 0.9039, 0.9518]]}, "run_times": ["r²SCAN and HSE06 on the channel's crystal in our DFT code (8 atoms): 59 s on 16 vCPUs (AMD EPYC).", "melt, quench and vibrations of the glass with PET-MAD, 6 runs (112 atoms): 2,426 to 2,593 s each on 4 vCPUs (AMD EPYC).", "r²SCAN relaxation of the glass in our DFT code, 6 runs (112 atoms): 169 to 519 s each on 16 vCPUs (AMD EPYC).", "levels of the glass in our DFT code, once with HSE06 and twice with dielectric-dependent PBE0, 6 runs (112 atoms): 354 to 638 s each on 16 vCPUs (AMD EPYC).", "melt and quench of the insulator on the channel with PET-MAD, 10 runs (296 atoms): 779 to 1,493 s each on 16 vCPUs (Intel Xeon).", "r²SCAN relaxation of the stack in our DFT code, 10 runs (296 atoms): 512 to 1,084 s each on 16 vCPUs (AMD EPYC, Intel Xeon)."]}